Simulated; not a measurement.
{"formula": "TaNbB2", "space_group": "Amm2", "property": "orbital make-up of the electronic states", "method": {"name": "r²SCAN, with Löwdin's projections of the states", "program": "our DFT code", "known_error": "In our tests on 61 crystals, our DFT code and VASP agreed within 0.05 eV on a centre and 1 point on a share nine times in ten, but another choice of orbitals often changes a share by 10 to 60% of itself, and typically moves a centre by 0.1 eV, or by 0.3 for an early metal's d and 0.7 for a metal's p."}, "notes": ["Our DFT code projects the states on free atoms' orbitals, made orthogonal by Löwdin's method, and our own script averages over energy, so counts and shares are approximate.", "A shell's centre is the mean energy of the middle 80% of its filled states, over all its element's atoms, and its marks are the means around their 10% and 90% points. Its count includes its share of the bonds, so a formally empty shell has one too.", "Energies are from the Fermi level, and states are counted down to −17 eV. A shell may have gaps between its marks, so its centre is a mean and needn't be a level. Weight in a distant band can pull a mark far out, and the centre too.", "Densities of states are of both spins, and are converged to about 5%, except beside narrow peaks and in dips. Those at the Fermi level are averaged over about 0.1 eV, so beside a steep edge they take in its tail.", "The rest of the states lies in shells that aren't named, such as most elements' outer s, or in no orbital, as between the atoms. Most metals' empty p shells aren't projected on, so their neighbours' counts and shares take in part of that weight.", "These states are calculated without spin–orbit coupling, which would split Ta 5d."], "values": {"filled_shells": {"Ta 5d": {"electrons_per_atom": 3.9, "centre_eV": -3.32, "lower_mark_eV": -7.5, "upper_mark_eV": -1.1}, "Nb 4d": {"electrons_per_atom": 4.1, "centre_eV": -3.26, "lower_mark_eV": -7.4, "upper_mark_eV": -1.1}, "B 2p": {"electrons_per_atom": 2.5, "centre_eV": -4.63, "lower_mark_eV": -8.7, "upper_mark_eV": -2.3}}, "states_at_the_fermi_level_per_eV_per_atom": 0.22, "mean_states_per_eV_per_atom_in_ranges_from_the_fermi_level": {"−1.5 to 0 eV": 0.24, "−0.3 to 0 eV": 0.16, "0 to 0.3 eV": 0.25, "0 to 1.5 eV": 0.32}, "shares_at_the_fermi_level_percent": {"Nb 4d": 47, "Ta 5d": 40, "B 2p": 10, "the rest": 3}, "states_at_the_fermi_level_per_eV_per_atom_of_its_element": {"Ta 5d": 0.35, "Nb 4d": 0.41, "B 2p": 0.043}}, "structure": {"cell": {"a": 3.161, "b": 3.288, "c": 8.713}, "sites": [["Ta", "2a", 0, 0, 0], ["Nb", "2b", 0.5, 0, 0.2907], ["B", "2a", 0, 0, 0.7041], ["B", "2b", 0.5, 0, 0.5857]], "relaxed_in": "r²SCAN", "starting_structure": "a calculated one from the Alexandria database"}, "ground_state": {"method": "r²SCAN", "program": "our DFT code", "energy_above_hull_meV_per_atom": 0, "magnetic_order": "none"}, "notes_on_the_results": {"notes": ["Within 1.5 eV of the Fermi level the density of states, per eV and atom and averaged over about 0.1 eV, is highest (0.43) at the upper end of that range. Within 1.5 eV of the Fermi level it is lowest (0.14) at −0.30 eV."]}, "run_times": {"this_property": ["Our DFT code, r²SCAN single point with density of states (4 atoms, 1,584 k-points, 21×21×21 k-mesh for the density of states): 15 s on 16 vCPUs (AMD EPYC)."]}}